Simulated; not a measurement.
{"formula": "Ba2Au3Si", "space_group": "Pmm2", "property": "optical response and colour of a metal", "method": {"name": "r²SCAN", "program": "dft", "known_error": "In our tests on 21 metals, its reflectance near 633 nm missed the measured one by 4 percentage points in the median, but by 19 to 28 in copper, TiN and AuAl₂, and in an earlier test by 38 in VN."}, "notes": ["The spectrum is that of independent particles, without local fields or spin–orbit coupling. The free electrons' damping isn't calculated, but taken as 0.1 eV. The transitions between bands are smeared by 0.1 eV, and their lifetimes, which would smooth peaks and dips, are left out.", "A reflectance is a flat surface's at normal incidence, and the colour is that of its mirror reflection in daylight. They and ε are means over polarisations. The film is free-standing and has that mean ε, and the sunlight is AM1.5G. The sphere is far smaller than the wavelength, and a value for a range is a mean over photon energy.", "r²SCAN puts the filled d bands of Au too high, so any transitions from them begin too low, in a true metal by some tenths of an eV.", "The lowest plasmon is taken as the first energy at which ε₁ rises through zero with an ε₂ under 2, or under 5 if that zero is sharp. The strongest peak of energy loss can lie far higher."], "values": {"unscreened_plasma_energy_of_free_electrons_eV": 3.15, "least_unscreened_plasma_energy_over_polarisations_eV": 2.3, "polarisation_of_plasmon_and_onset": "along c", "lowest_plasmon_eV": 7.86, "interband_onset_eV": null, "reflectance_percent": {"450 nm": 41, "550 nm": 48, "633 nm": 54, "650 nm": 54}, "permittivity_at_633_nm": {"ε1": -3.9, "ε2": 16}, "interband_ε2": {"0.5 eV": 37, "0.75 eV": 21, "1 eV": 17, "1.25 eV": 17, "1.5 eV": 17, "2 eV": 15, "3 eV": 6.5, "5 eV": 6.7}, "plasmonic_quality_−ε1/ε2_at_633_nm": 0.25, "colour_CIELAB": {"L*": 75, "a*": 4, "b*": 8, "C*": 9}, "sunlight_absorbed_by_an_opaque_piece_percent": 51, "daylight_through_a_10_nm_film_percent": 39, "width_of_hyperbolic_range_eV": 0.0, "absorption_of_a_small_sphere_in_water_um2_per_um3": {"400 to 700 nm": 23, "700 to 1350 nm": 6.6}, "mean_interband_ε2_from_800_to_2500_nm": 20}, "structure": {"cell": {"a": 4.552, "b": 4.593, "c": 7.999}, "sites": [["Ba", "1a", 0, 0, 0], ["Ba", "1b", 0, 0.5, 0.4917], ["Au", "1c", 0.5, 0, 0.3318], ["Au", "1c", 0.5, 0, 0.6923], ["Au", "1d", 0.5, 0.5, 0.1201], ["Si", "1d", 0.5, 0.5, 0.8063]], "relaxed_in": "r²SCAN", "starting_structure": "a calculated one from the Alexandria database"}, "ground_state": {"method": "r²SCAN", "program": "dft", "energy_above_hull_meV_per_atom": 46, "magnetic_order": "none"}, "notes_on_the_results": {"notes": ["The free electrons' plasma energy is 3.15 eV (2.3 along a, 2.9 along b and 4.0 along c). The plasmon is given for light polarised along c, where the crystal conducts best. That polarisation's ε₁ first rises through zero at 1.07 eV, but with an ε₂ of 22 that is too damped to count as a plasmon. The lowest zero that is sharp, or has little loss, is the plasmon at 7.86 eV. By axis, the lowest plasmons are: none under 8 eV (a zero at 0.96 eV is too damped) along a, none under 8 eV (a zero at 1.15 eV is too damped) along b and 7.86 eV (a zero at 1.07 eV is too damped) along c.", "Up to 8 eV, the mean ε₂ of the transitions between bands has a local peak of 7.2 at 5.2 eV. For light polarised along c, the ε₂ of the transitions between bands is already over 1 at 0.3 eV, the lowest energy that is looked at, so no onset is given. A clear window, in which it stays under 1 just above the plasmon, is looked for only where the plasmon lies under 5 eV.", "At 633 nm, by axis, ε is 2.7 + 10i along a, −3.6 + 20i along b and −11 + 16i along c. Depending on the polarisation, it reflects 39% along a, 57% along b and 66% along c, a contrast of 27 points.", "Between 0.5 and 5 eV, a small sphere of it in water absorbs with its most prominent peak at 3.20 eV, where its cross-section for each volume is 48 μm² per μm³ and ε is −1.9 + 3.6i for the polarisation that absorbs most. The sphere's plasmon needs ε₁ near −3.5 and a small ε₂.", "From 1.36 eV to 4.77 eV, ε₁ is negative for one polarisation and positive for another, and that is the widest of several such stretches. But to count as hyperbolic it has to be larger in size than ε₂ in both, and no such range is 0.05 eV wide. Within that stretch it comes nearest at 3.12 eV, where ε is 4.1 + 3.9i along a, −5.5 + 7.6i along b and −2.8 + 4.2i along c.", "The remaining notes are on the crystal's structure and ground state.", "Another structure of this formula, one from Alexandria in space group Fmmm, lies 7 meV per atom below the crystal."]}, "run_times": {"this_property": ["r²SCAN single point with independent-particle optics (6 atoms, 336 k-points, 168-point k-mesh for the optics, 99 bands, k·p interpolation between the k-points): 76 s on 4 vCPUs (AMD EPYC)."]}}